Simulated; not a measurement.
{"formula": "Zr2In5", "space_group": "P4/mbm", "property": "orbital make-up of the electronic states", "method": {"name": "r²SCAN, with Löwdin's projections of the states", "program": "our DFT code", "known_error": "In our tests on 61 crystals, our DFT code and VASP agreed within 0.05 eV on a centre and 1 point on a share nine times in ten, but another choice of orbitals often changes a share by 10 to 60% of itself, and typically moves a centre by 0.1 eV, or by 0.3 for an early metal's d and 0.7 for a metal's p."}, "notes": ["Our DFT code projects the states on free atoms' orbitals, made orthogonal by Löwdin's method, and our own script averages over energy, so counts and shares are approximate.", "A shell's centre is the mean energy of the middle 80% of its filled states, over all its element's atoms, and its marks are the means around their 10% and 90% points. Its count includes its share of the bonds, so a formally empty shell has one too.", "Energies are from the Fermi level, and states are counted down to −17 eV. A shell may have gaps between its marks, so its centre is a mean and needn't be a level. Weight in a distant band can pull a mark far out, and the centre too.", "Densities of states are of both spins, and are converged to about 5%, except beside narrow peaks and in dips. Those at the Fermi level are averaged over about 0.1 eV, so beside a steep edge they take in its tail.", "The rest of the states lies in shells that aren't named, such as most elements' outer s, or in no orbital, as between the atoms. Most metals' empty p shells aren't projected on, so their neighbours' counts and shares take in part of that weight.", "These states are calculated without spin–orbit coupling, which would split In 5p."], "values": {"filled_shells": {"Zr 4d": {"electrons_per_atom": 3.2, "centre_eV": -1.59, "lower_mark_eV": -4.9, "upper_mark_eV": -0.2}, "In 5s": {"electrons_per_atom": 1.1, "centre_eV": -5.59, "lower_mark_eV": -8.2, "upper_mark_eV": -2.4}, "In 5p": {"electrons_per_atom": 2.0, "centre_eV": -2.78, "lower_mark_eV": -6.9, "upper_mark_eV": -0.6}}, "states_at_the_fermi_level_per_eV_per_atom": 0.52, "mean_states_per_eV_per_atom_in_ranges_from_the_fermi_level": {"−1.5 to 0 eV": 0.71, "−0.3 to 0 eV": 0.73, "0 to 0.3 eV": 0.4, "0 to 1.5 eV": 0.39}, "shares_at_the_fermi_level_percent": {"Zr 4d": 60, "In 5p": 36, "In 5s": 2, "the rest": 3}, "states_at_the_fermi_level_per_eV_per_atom_of_its_element": {"Zr 4d": 1.09, "In 5s": 0.015, "In 5p": 0.26}}, "structure": {"cell": {"a": 10.352, "c": 3.099}, "sites": [["Zr", "4g", 0.1804, 0.6804, 0], ["In", "2c", 0, 0.5, 0.5], ["In", "8j", 0.0612, 0.2086, 0.5]], "relaxed_in": "r²SCAN", "starting_structure": "a calculated one, made by putting other elements into a structure from the Materials Project or the Crystallography Open Database and relaxing it with the learned potential PET-OMat"}, "ground_state": {"method": "r²SCAN", "program": "our DFT code", "energy_above_hull_meV_per_atom": 0, "magnetic_order": "none"}, "notes_on_the_results": {"notes": ["Within 1.5 eV of the Fermi level the density of states, per eV and atom and averaged over about 0.1 eV, is highest (0.83) at −1.15 eV. It stays above half of that from −2.48 to +0.08 eV, which reaches beyond those 1.5 eV. Within 1.5 eV of the Fermi level it is lowest (0.30) at +1.05 eV."]}, "run_times": {"this_property": ["Our DFT code, r²SCAN single point with density of states (14 atoms, 176 k-points, 1,029-point k-mesh for the density of states): 31 s on 16 vCPUs (AMD EPYC)."]}}